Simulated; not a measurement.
{"formula": "LaNiIn", "space_group": "C2/m", "property": "plasma frequency and Fermi velocity", "method": {"name": "r²SCAN", "program": "The DFT code and BoltzTraP2 26.3.1", "known_error": "In our tests on 28 metals, its plasma frequencies missed the measured ones by 13% in the median and were mostly too high, most of all in the magnets Fe and FeSn, at 1.7 and 2.6 times the measured."}, "notes": ["BoltzTraP2 interpolated the bands from 3455 irreducible k-points. The sums over the Fermi surface are at 300 K, without spin–orbit coupling. The plasma frequency is Drude's, unscreened. All electrons are taken to have one mean free path λ, which isn't calculated. Correlations that make electrons heavier are left out."], "values": {"plasma_frequency_eV": 3.04, "rms_fermi_velocity_1e5_m_per_s": 3.83, "resistivity_times_mean_free_path_1e-16_ohm_m2": 22.6, "lowest_plasma_frequency_eV": 2.71, "highest_plasma_frequency_eV": 3.34, "resistivity_times_mean_free_path_along_best_axis_1e-16_ohm_m2": 18.2, "resistivity_times_mean_free_path_along_worst_axis_1e-16_ohm_m2": 27.9}, "structure": {"cell": {"a": 11.88, "b": 4.552, "c": 5.168, "beta": 101.25}, "sites": [["La", "4i", 0.1299, 0, 0.3126], ["Ni", "4i", 0.206, 0, 0.8649], ["In", "4i", 0.4111, 0, 0.1966]], "relaxed_in": "r²SCAN", "starting_structure": "a calculated one from the Open Quantum Materials Database"}, "ground_state": {"method": "r²SCAN", "program": "dft", "energy_above_hull_meV_per_atom": 0, "magnetic_order": "none"}, "notes_on_the_results": {"notes": ["The plasma frequency is 3.34 eV along b, 3.04 at 6° from the normal to the bc plane and 2.71 at 6° from c, with a root mean square of 3.04. On their own k-mesh, these sums have 0.55 states per eV and atom at the Fermi level.", "The resistivity times λ is 18.2 × 10⁻¹⁶ Ω m² along b, 23.8 at 17° from the normal to the bc plane and 27.9 at 17° from c, with a harmonic mean of 22.6."]}, "run_times": {"this_property": ["r²SCAN single point with band energies (6 atoms, 360 k-points, bands at 152 k-points): 27 s on 4 vCPUs (AMD EPYC).", "r²SCAN single point with band energies, 7 runs (6 atoms, 360 k-points): from 11 s (bands at 468 k-points) to 24 s (bands at 1,728 k-points) on 16 vCPUs, summing to 1.9 min.", "BoltzTraP2, band interpolation and Boltzmann transport, 3 runs (6 atoms, 4 bands): from 3 s (152 irreducible k-points) to 7 s (1,146 irreducible k-points) on 4 vCPUs (AMD EPYC), summing to 14 s.", "BoltzTraP2, band interpolation and Boltzmann transport (6 atoms, 4 bands, 3,455 irreducible k-points): 27 s on 32 vCPUs (AMD EPYC).", "Together these used 47 vCPU-minutes."]}}